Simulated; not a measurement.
{"formula": "In2GeS4", "space_group": "C2/m", "property": "electronic permittivity and Born charges", "method": {"name": "HSE06 perturbation theory, with the ions held, on the structure from r²SCAN", "program": "dft", "known_error": "In our tests of HSE06 on 19 crystals without moments, the electronic permittivity was typically 2% from the measured one, and at worst 35% too low."}, "notes": ["Those differ slightly, which adds to the error of any difference between the runs, and can by itself fail a check.", "The indices and the reflectance, at normal incidence, hold well below the gap and above the vibrations, and the polarisability is by Clausius and Mossotti's relation. A single permittivity is a mean over directions, and the single index and the reflectance follow from the mean electronic permittivity. The principal indices are listed lowest first, and the birefringence is their spread.", "Tensors have x along a and y in the plane of a and b, and a Born tensor is that of the atom at its site's listed position, with a row for each direction of the field. An element's sites are numbered in the structure's order."], "caution": "Some of these results are doubtful; see the notes after them.", "structure": {"cell": {"a": 13.735, "b": 3.85, "c": 6.51, "beta": 114.57}, "sites": [["In", "4i", 0.2741, 0, 0.2865], ["Ge", "2a", 0, 0, 0], ["S", "4i", 0.1263, 0, 0.4474], ["S", "4i", 0.3612, 0, 0.007]], "relaxed_in": "r²SCAN", "starting_structure": "a calculated one from the Alexandria database"}, "values": {"electronic_permittivity": 9.39, "refractive_index": 3.06, "principal_refractive_indices": [2.879, 3.092, 3.211], "birefringence": 0.332, "reflectance_below_the_gap": 0.258, "electronic_polarisability_Å3_per_formula_unit": 27.5, "electronic_permittivity_tensor": [[9.76, 0, 0.9], [0, 9.56, 0], [0.9, 0, 8.85]], "born_charges_e": [{"site": "In", "mean": 3.83, "tensor": [[3.49, 0, -0.15], [0, 4.0, 0], [-0.03, 0, 4.0]]}, {"site": "Ge", "mean": 4.55, "tensor": [[4.95, 0, 1.45], [0, 4.75, 0], [1.18, 0, 3.94]]}, {"site": "S1", "mean": -2.48, "tensor": [[-1.53, 0, -0.52], [0, -2.15, 0], [-0.53, 0, -3.77]]}, {"site": "S2", "mean": -3.62, "tensor": [[-4.44, 0, -0.06], [0, -4.22, 0], [-0.03, 0, -2.2]]}]}, "ground_state": {"method": "r²SCAN", "program": "dft", "energy_above_hull_meV_per_atom": 80, "magnetic_order": "none"}, "notes_on_the_results": {"notes": ["The field's k-mesh was a little too coarse. So HSE06's response is corrected by two thirds of the change that r²SCAN shows from that mesh to a converged one, since HSE06's electronic permittivity changed by about that share in our tests. Uncorrected, the mean electronic permittivity is 9.29.", "Where the gap without exact exchange is narrow or closed, as it is here, HSE06's electronic permittivity can be far off.", "The structure's stability wasn't tested in HSE06. In r²SCAN a vibration at Γ is imaginary, at 79i cm⁻¹.", "The remaining notes are on the crystal's structure and ground state.", "Another structure of this formula, one built by analogy with a form of PbIn₂S₄, in space group Pnma, lies 38 meV per atom below the crystal.", "At its size, the gap in r²SCAN is typically 20 to 40% too narrow, by our tests, and can be under half the real one."]}, "run_times": {"this_property": ["HSE06 single point (7 atoms, 60 k-points): 12 s on 16 vCPUs (AMD EPYC).", "HSE06 DFPT permittivity and Born charges with their ground state (7 atoms, 60 k-points): 79 min on 16 vCPUs (AMD EPYC).", "HSE06 DFPT permittivity and Born charges with their ground state (7 atoms, 225 k-points): 25 min on 32 vCPUs (AMD EPYC).", "r²SCAN DFPT permittivity and Born charges with their ground state, 2 runs (7 atoms): 38 s (60 k-points) and 1.8 min (225 k-points) on 16 vCPUs (AMD EPYC).", "r²SCAN DFPT permittivity and Born charges with their ground state (7 atoms, 144 k-points, 576-point k-mesh for the density and further k-points of its own for the field's response): 55 s on 16 vCPUs (AMD EPYC).", "Together these used 35 vCPU-hours."]}}